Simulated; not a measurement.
{"formula": "Cs4RbNaSb2", "space_group": "P-6m2", "property": "refractive index and optical absorption", "method": {"name": "r²SCAN+rVV10 by independent particles, moved to HSE06's gap, without excitons, local fields, phonons or spin–orbit coupling", "program": "dft", "known_error": "In our tests on 54 crystals with direct gaps over 1.2 eV, it missed the refractive index measured below the gap by 3% on average, while Abbe numbers were about a quarter too high, and absorption near the edge was often only half the measured."}, "notes": ["If p, d or f levels of Sb form a band edge, spin–orbit coupling mixes them, which can brighten a weak or forbidden transition, though not one that parity forbids, and can shrink the spread between polarisations."], "caution": "Some of these results are doubtful; see the notes after them.", "values": {"refractive_index_at_long_wavelengths": 2.61, "electronic_permittivity": 6.83, "refractive_index_at_589_nm": 3.17, "refractive_index_at_589_nm_by_polarisation": {"across c": 3.15, "along c": 3.22}, "birefringence_at_long_wavelengths": 0.04, "birefringence_at_589_nm": 0.062, "abbe_number": null, "onset_of_direct_absorption_at_1_per_μm_eV": 1.18, "onset_above_band_gap_eV": 0.57, "onset_of_direct_absorption_at_10_per_μm_eV": 1.54, "direct_absorption_at_589_nm_per_μm": 25, "efficiency_of_an_ideal_solar_cell_0.5_μm_thick_by_direct_absorption_percent": 13.4}, "structure": {"cell": {"a": 6.107, "c": 11.932}, "sites": [["Cs", "2g", 0, 0, 0.3355], ["Cs", "2h", "1/3", "2/3", 0.1652], ["Rb", "1e", "2/3", "1/3", 0], ["Na", "1f", "2/3", "1/3", 0.5], ["Sb", "1a", 0, 0, 0], ["Sb", "1d", "1/3", "2/3", 0.5]], "relaxed_in": "r²SCAN+rVV10", "starting_structure": "a calculated one from the Open Quantum Materials Database"}, "ground_state": {"method": "r²SCAN+rVV10", "program": "dft", "energy_above_hull_meV_per_atom": 29, "magnetic_order": "none"}, "notes_on_the_results": {"notes": ["Every transition is moved up by 0.24 eV, which makes the least direct gap 0.88 eV, as in HSE06. The band gap in HSE06 is 0.62 eV, and without phonons nothing is absorbed between the two.", "The transition across r²SCAN+rVV10's least direct gap, at Γ, is forbidden or nearly so: its Kane energy 2|p|²/m is under 0.01 eV. The first transition at that point whose mean Kane energy is 1 eV or more lies 0.35 eV higher.", "Direct absorption that is under 1 per μm, but can still matter in a thick piece, begins at the least direct gap of 0.88 eV.", "Some polarisation reaches 1 per μm at 1.02 eV, and at 1.24 eV all of them do, a spread of 0.21 eV. By axis, it is first reached at 1.24 eV across c and 1.02 eV along c.", "Up to 8 eV, the mean ε₂, smoothed by 0.1 eV, has peaks of 8.7 at 2.2 eV, 7.5 at 3.2 eV and 8.0 at 3.8 eV.", "Light of 589 nm lies above the direct gap, so the index there is the real part of a complex one, which we haven't tested and which can change fast with the wavelength. The mean index doesn't rise from 656 nm to 486, where it is 3.37 and 2.04, so it has no Abbe number.", "Sunlight (AM1.5G) offers 61.6 mA/cm² above the band gap of 0.62 eV, of which a film 500 nm thick on a mirror, with no reflection at its front, absorbs 43.2 by direct transitions. With only the radiative loss of a perfect absorber with that gap, a film's efficiency would be 13.4%.", "Spin–orbit coupling, which is left out, narrows the least direct gap by 0.18 eV, and may move the onsets by as much.", "The onsets share the error of HSE06's gap. In our tests on 27 semiconductors to which it gave under 1 eV, HSE06 missed the measured gap by 0.2 eV on average.", "The remaining notes are on the crystal's structure and ground state.", "In r²SCAN+rVV10, a gap as narrow as this crystal's is often half the real one, or less."]}, "run_times": {"this_property": ["HSE06 single point with band energies (8 atoms, 75 k-points, bands at 5 k-points): 31 s on 16 vCPUs (Intel Xeon).", "r²SCAN+rVV10 single point with independent-particle optics (8 atoms, 108 k-points, 105 bands, k·p interpolation between the k-points): 55 s on 4 vCPUs (Intel Xeon).", "r²SCAN+rVV10 single point with independent-particle optics (8 atoms, 108 k-points, 1 k-point for the optics, 16 empty bands): 54 s on 4 vCPUs (Intel Xeon).", "Together these used 16 vCPU-minutes."]}}